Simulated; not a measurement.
{"series": "Core levels after adsorption of H2O2 on bare silicides and aluminides", "what_changes": "the compound", "about": "These values are gathered from the members' own records, and the series may have further members that aren't given here. A pair of members is compared in the methods that have both. The methods disagree on it if two put it in opposite orders, each by more than any stated margin, and it's otherwise too close to tell if one is within that margin. Signs are counted likewise. A percentage is null where the mean size is within the margin. Agreement between methods doesn't show that they're right.", "quantities": [{"quantity": "O 1s binding energy from the Fermi level, in eV", "methods_and_checks": ["Plane-wave PAW DFT in VASP 6.6.1, as the difference of total energies with and without a core hole, corrected on a surface for the hole's periodic images. Each functional takes the same structure, which r²SCAN+rVV10 in our DFT code relaxed, mostly from a learned potential's proposal. Each element's binding energies are tied to one measured line, so the functionals' agreement on their size shows little, and it's their changes between members that test them. The runs have a frozen core, and on our test molecules r²SCAN's 2p shifts of Al, Si, P and S were on average 6 to 7% larger than all-electron PySCF's, by up to 0.6 eV, and some metals' were off by as large a share or more. A small shift whose initial- and final-state parts nearly cancel can be off by a larger one. A member with unlike atoms of an element gives the sort that its note names. Unless the quantity names an element, that atom can be of another element from one member to the next, as the one that binds comes first. Outside metals each face has its own zero, its vacuum level, so a change of binding energy between faces includes that of their potentials, and spectra wouldn't show it as it stands. Members can differ in their site and coverage, and their own records have the known errors."], "members": [{"member": "bare C54-TiSi₂(001)", "note": "1s of O in H2O2, bonded to H and O, and to Ti of the surface; its sort is unchecked against measurements", "r²SCAN": 533.18, "RPBE": 533.04, "PBEsol": 533.14}, {"member": "bare NiSi(010), in the setting Pnma, whose b is the shortest axis", "note": "1s of O in H2O2, bonded to H and O, and to Si of the surface; its sort is unchecked against measurements", "r²SCAN": 533.64, "RPBE": 533.49, "PBEsol": 533.61}, {"member": "bare NiAl(110)", "note": "1s of O in H2O2, bonded to H and O, and to Al of the surface; its sort is unchecked against measurements", "r²SCAN": 533.35, "RPBE": 533.22, "PBEsol": 533.3}, {"member": "bare RuAl(110)", "note": "1s of O in H2O2, bonded to H and O, and to Ru of the surface; its sort is unchecked against measurements", "r²SCAN": 533.2, "RPBE": 533.08, "PBEsol": 533.18}], "agreement": {"margin": 0.1, "all methods": {"on_each_member's_sign": {"agree": 4, "disagree": 0}, "on_each_pair's_order": {"agree": 5, "disagree": 0, "too_close_to_tell": 1}}, "RPBE against r²SCAN": {"on_each_member's_sign": {"agree": 4, "disagree": 0}, "on_each_pair's_order": {"agree": 5, "disagree": 0, "too_close_to_tell": 1}, "mean_difference": -0.135, "mean_absolute_difference_as_percent_of_the_mean_size": 0.0, "mean_absolute_difference_in_changes_between_members_as_percent_of_their_mean_size": 6.5}, "PBEsol against r²SCAN": {"on_each_member's_sign": {"agree": 4, "disagree": 0}, "on_each_pair's_order": {"agree": 5, "disagree": 0, "too_close_to_tell": 1}, "mean_difference": -0.035, "mean_absolute_difference_as_percent_of_the_mean_size": 0.0, "mean_absolute_difference_in_changes_between_members_as_percent_of_their_mean_size": 6.5}}}, {"quantity": "shift from free H2O2's O bonded to H and O, in eV", "methods_and_checks": ["Plane-wave PAW DFT in VASP 6.6.1, as the difference of total energies with and without a core hole, corrected on a surface for the hole's periodic images. Each functional takes the same structure, which r²SCAN+rVV10 in our DFT code relaxed, mostly from a learned potential's proposal. Each element's binding energies are tied to one measured line, so the functionals' agreement on their size shows little, and it's their changes between members that test them. The runs have a frozen core, and on our test molecules r²SCAN's 2p shifts of Al, Si, P and S were on average 6 to 7% larger than all-electron PySCF's, by up to 0.6 eV, and some metals' were off by as large a share or more. A small shift whose initial- and final-state parts nearly cancel can be off by a larger one. A member with unlike atoms of an element gives the sort that its note names. Unless the quantity names an element, that atom can be of another element from one member to the next, as the one that binds comes first. Outside metals each face has its own zero, its vacuum level, so a change of binding energy between faces includes that of their potentials, and spectra wouldn't show it as it stands. Members can differ in their site and coverage, and their own records have the known errors."], "members": [{"member": "bare C54-TiSi₂(001)", "note": "1s of O in H2O2, bonded to H and O, and to Ti of the surface; counted from free H2O2's O bonded to H and O; its sort is unchecked against measurements", "r²SCAN": -3.94, "RPBE": -4.15, "PBEsol": -3.98}, {"member": "bare NiSi(010), in the setting Pnma, whose b is the shortest axis", "note": "1s of O in H2O2, bonded to H and O, and to Si of the surface; counted from free H2O2's O bonded to H and O; its sort is unchecked against measurements", "r²SCAN": -2.52, "RPBE": -2.82, "PBEsol": -2.63}, {"member": "bare NiAl(110)", "note": "1s of O in H2O2, bonded to H and O, and to Al of the surface; counted from free H2O2's O bonded to H and O; its sort is unchecked against measurements", "r²SCAN": -2.7, "RPBE": -3.01, "PBEsol": -2.86}, {"member": "bare RuAl(110)", "note": "1s of O in H2O2, bonded to H and O, and to Ru of the surface; counted from free H2O2's O bonded to H and O; its sort is unchecked against measurements", "r²SCAN": -2.93, "RPBE": -3.18, "PBEsol": -2.99}], "agreement": {"margin": 0.1, "all methods": {"on_each_member's_sign": {"agree": 4, "disagree": 0}, "on_each_pair's_order": {"agree": 6, "disagree": 0}}, "RPBE against r²SCAN": {"on_each_member's_sign": {"agree": 4, "disagree": 0}, "on_each_pair's_order": {"agree": 6, "disagree": 0}, "mean_difference": -0.267, "mean_absolute_difference_as_percent_of_the_mean_size": 8.9, "mean_absolute_difference_in_changes_between_members_as_percent_of_their_mean_size": 7.8}, "PBEsol against r²SCAN": {"on_each_member's_sign": {"agree": 4, "disagree": 0}, "on_each_pair's_order": {"agree": 6, "disagree": 0}, "mean_difference": -0.0925, "mean_absolute_difference_as_percent_of_the_mean_size": 3.1, "mean_absolute_difference_in_changes_between_members_as_percent_of_their_mean_size": 9.1}}}, {"quantity": "shift from the substrate's own line, of a surface atom that the species has changed, in eV", "methods_and_checks": ["Plane-wave PAW DFT in VASP 6.6.1, as the difference of total energies with and without a core hole, corrected on a surface for the hole's periodic images. Each functional takes the same structure, which r²SCAN+rVV10 in our DFT code relaxed, mostly from a learned potential's proposal. Each element's binding energies are tied to one measured line, so the functionals' agreement on their size shows little, and it's their changes between members that test them. The runs have a frozen core, and on our test molecules r²SCAN's 2p shifts of Al, Si, P and S were on average 6 to 7% larger than all-electron PySCF's, by up to 0.6 eV, and some metals' were off by as large a share or more. A small shift whose initial- and final-state parts nearly cancel can be off by a larger one. A member with unlike atoms of an element gives the sort that its note names. Unless the quantity names an element, that atom can be of another element from one member to the next, as the one that binds comes first. Outside metals each face has its own zero, its vacuum level, so a change of binding energy between faces includes that of their potentials, and spectra wouldn't show it as it stands. Members can differ in their site and coverage, and their own records have the known errors."], "members": [{"member": "bare C54-TiSi₂(001)", "note": "2p3/2 of surface Ti bonded to 8 Si, and to O of the species; its sort is unchecked against measurements", "r²SCAN": 0.61, "RPBE": 0.57, "PBEsol": 0.57}, {"member": "bare NiSi(010), in the setting Pnma, whose b is the shortest axis", "note": "2p3/2 of surface Si bonded to 4 Ni and Si, and to O of the species; its sort is unchecked against measurements", "r²SCAN": 0.42, "RPBE": 0.36, "PBEsol": 0.37}, {"member": "bare NiAl(110)", "note": "2p3/2 of surface Al bonded to 6 Ni and 4 Al, and to O of the species; its sort is unchecked against measurements", "r²SCAN": 0.33, "RPBE": 0.32, "PBEsol": 0.32}, {"member": "bare RuAl(110)", "note": "3d5/2 of surface Ru bonded to 6 Al and 4 Ru, and to O of the species; its sort is unchecked against measurements", "r²SCAN": 0.17, "RPBE": 0.15, "PBEsol": 0.18}], "agreement": {"margin": 0.1, "all methods": {"on_each_member's_sign": {"agree": 4, "disagree": 0}, "on_each_pair's_order": {"agree": 5, "disagree": 0, "too_close_to_tell": 1}}, "RPBE against r²SCAN": {"on_each_member's_sign": {"agree": 4, "disagree": 0}, "on_each_pair's_order": {"agree": 5, "disagree": 0, "too_close_to_tell": 1}, "mean_difference": -0.0325, "mean_absolute_difference_as_percent_of_the_mean_size": 8.5, "mean_absolute_difference_in_changes_between_members_as_percent_of_their_mean_size": 12.1}, "PBEsol against r²SCAN": {"on_each_member's_sign": {"agree": 4, "disagree": 0}, "on_each_pair's_order": {"agree": 5, "disagree": 0, "too_close_to_tell": 1}, "mean_difference": -0.0225, "mean_absolute_difference_as_percent_of_the_mean_size": 7.2, "mean_absolute_difference_in_changes_between_members_as_percent_of_their_mean_size": 14.9}}}]}